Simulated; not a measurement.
{"formula": "Cs3NaPt2(CN)8·3H2O", "space_group": "C2/c", "property": "effective masses", "method": {"name": "r²SCAN+rVV10 without spin–orbit coupling or phonons, as the bare bands' conductivity masses, averaged over each edge's carriers at 300 K", "program": "The DFT code and BoltzTraP2 26.3.1", "known_error": "We have no test on the edges of a gap that may lie between d levels, whose masses depend strongly on the functional."}, "notes": ["A carrier's mass is the harmonic mean over directions.", "The distance to the next band is the least at one k-point, among the states within 0.1 eV of the edge.", "Spin–orbit coupling on its heavy atoms can change the masses markedly.", "Values are capped at 50 mₑ. A heavier mass is only rough, and the interpolation's noise can make it far too light.", "Coordinates of k are in the reciprocal axes of the conventional cell.", "The remaining notes are on the crystal's structure and ground state.", "In our tests on compounds of Rh, Ir, Pd, Pt or Au with oxygen or a halogen, the gap in r²SCAN+rVV10 was typically 30 to 50% narrower than HSE06's, which may itself be too wide.", "With spin–orbit coupling a gap in r²SCAN+rVV10 is usually too narrow, so it needn't be nearer the real one than the gap without."], "caution": "The crystal's structure or ground state is in some doubt; see the notes after the results.", "structure": {"cell": {"a": 17.391, "b": 6.99, "c": 18.188, "beta": 118.66}, "sites": [["Cs", "4e", 0, 0.6728, 0.25], ["Cs", "8f", 0.1118, 0.2657, 0.4826], ["Na", "4c", 0.25, 0.25, 0], ["Pt", "8f", 0.2348, 0.0181, 0.7427], ["C", "8f", 0.1096, 0.0297, 0.6574], ["C", "8f", 0.1414, 0.4786, 0.1696], ["C", "8f", 0.1973, 0.0171, 0.8295], ["C", "8f", 0.2264, 0.4858, 0.3431], ["O", "4e", 0, 0.2459, 0.25], ["O", "8f", 0.1157, 0.261, 0.9983], ["N", "8f", 0.0354, 0.0484, 0.6107], ["N", "8f", 0.069, 0.4729, 0.1164], ["N", "8f", 0.1734, 0.017, 0.8794], ["N", "8f", 0.2019, 0.4913, 0.3924], ["H", "8f", 0.0504, 0.1628, 0.2697], ["H", "8f", 0.0634, 0.191, 0.959], ["H", "8f", 0.103, 0.3016, 0.0423]], "relaxed_in": "r²SCAN+rVV10", "starting_structure": "a measured one from the Crystallography Open Database"}, "values": {"electron_mass_mₑ": 0.78, "electron_masses_by_direction_mₑ": {"along b": 0.28, "along [10−1]": 4.1, "at 4° from [101]": 9.6}, "electron_density_of_states_mass_mₑ": 1.7, "effective_density_of_conduction_states_at_300_K_per_cm3": 5.4e+19, "conduction_bottom_at": "zone-boundary point k = (1, 0, −1)", "distance_to_the_next_conduction_band_eV": 0.0, "hole_mass_mₑ": 0.95, "hole_masses_by_direction_mₑ": {"along b": 0.32, "at 7° from [101]": "over 50", "at 4° from [10−1]": "over 50"}, "hole_density_of_states_mass_mₑ": 5.5, "effective_density_of_valence_states_at_300_K_per_cm3": 3.2e+20, "valence_top_at": "zone-boundary point k = (1, 0, −1)", "distance_to_the_next_valence_band_eV": 0.0}, "ground_state": {"method": "r²SCAN+rVV10", "program": "dft", "energy_above_hull_meV_per_atom": 98, "magnetic_order": "none"}, "notes_on_the_results": {"notes": ["Holes, whose edge lies at the zone-boundary point k = (1, 0, −1): 0.32 mₑ along b, 1200 at 7° from [101] and 2600 at 4° from [10−1], with a harmonic mean of 0.95. Their density-of-states mass, with all bands and valleys, is 5.45 mₑ. At the edge's own wavevector, the next band lies 0.01 eV lower. Among the states within 0.1 eV of the edge, that vertical distance falls to zero.", "The remaining notes are on the crystal's structure and ground state.", "Its volume ends 5% smaller than in the measured structure from which it began.", "The ground state's band edges weren't searched for again with spin–orbit coupling, so its gap with that may be too wide."]}, "run_times": {"this_property": ["r²SCAN+rVV10 single point with band energies, 7 runs (62 atoms, 15 k-points): from 12 s (bands at 1 k-point) to 2.4 min (bands at 320 k-points) on 16 vCPUs (AMD EPYC), summing to 9.1 min.", "BoltzTraP2, band interpolation and Boltzmann transport (62 atoms, 4 bands, 595 irreducible k-points): 8 s on 4 vCPUs (Intel Xeon).", "Together these used 2.4 vCPU-hours."]}}